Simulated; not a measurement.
{"formula": "Fe16SiC4", "space_group": "C2/m", "property": "plasma frequency and Fermi velocity", "method": {"name": "r²SCAN", "program": "The DFT code and BoltzTraP2 26.3.1", "known_error": "In our tests on 28 metals, its plasma frequencies missed the measured ones by 13% in the median and were mostly too high, most of all in the magnets Fe and FeSn, at 1.7 and 2.6 times the measured."}, "notes": ["BoltzTraP2 interpolated the bands from 1909 irreducible k-points. The sums over the Fermi surface are at 300 K, without spin–orbit coupling. The plasma frequency is Drude's, unscreened. All electrons are taken to have one mean free path λ, which isn't calculated. Correlations that make electrons heavier are left out.", "These are the figures of the magnetic order that is given, and can change much with that order.", "The remaining notes are on the crystal's structure and ground state.", "r²SCAN puts the magnetic metals Cr, Fe and Co too low in energy beside many of their compounds, so one that has been made can seem unstable, most of all where that element is among its competing phases.", "r²SCAN can give a metal moments that are too large, or that the real one lacks, and can choose the wrong order."], "structure": {"cell": {"a": 9.818, "b": 7.859, "c": 6.321, "beta": 117.91}, "sites": [["Fe", "4g", 0, 0.3299, 0], ["Fe", "4i", 0.1102, 0, 0.213], ["Fe", "4i", 0.292, 0, 0.6952], ["Fe", "4i", 0.3866, 0, 0.2539], ["Fe", "8j", 0.1151, 0.2622, 0.4603], ["Fe", "8j", 0.1508, 0.1576, 0.8715], ["Si", "2c", 0, 0, 0.5], ["C", "8j", 0.2074, 0.2257, 0.2194]], "relaxed_in": "r²SCAN", "starting_structure": "a guess, made by putting other elements into another crystal's structure, and relaxing or resizing it with learned potentials"}, "values": {"plasma_frequency_eV": 2.8, "rms_fermi_velocity_1e5_m_per_s": 2.42, "resistivity_times_mean_free_path_1e-16_ohm_m2": 17.8, "lowest_plasma_frequency_eV": 2.66, "highest_plasma_frequency_eV": 2.99, "resistivity_times_mean_free_path_along_best_axis_1e-16_ohm_m2": 16.1, "resistivity_times_mean_free_path_along_worst_axis_1e-16_ohm_m2": 18.9, "spin_polarisation_of_current_percent": 53}, "ground_state": {"method": "r²SCAN", "program": "dft", "energy_above_hull_meV_per_atom": 103, "magnetic_order": "ferromagnetic"}, "notes_on_the_results": {"notes": ["The plasma frequency is 2.99 eV along c, 2.74 normal to the bc plane and 2.66 along b, with a root mean square of 2.80.", "The resistivity times λ is 16.1 × 10⁻¹⁶ Ω m² at 11° from c, 18.8 along b and 18.9 at 11° from the normal to the bc plane, with a harmonic mean of 17.8.", "The mean plasma frequency is 2.45 eV for the majority spin and 1.36 eV for the minority spin, which add in squares. In these sums the two spins have 0.20 and 0.33 states per eV and atom, with root-mean-square velocities of 3.46 and 1.49 × 10⁵ m/s. With one relaxation time, the current's spin polarisation is 53%, in favour of the majority spin."]}, "run_times": {"this_property": ["r²SCAN single point with band energies, 22 runs (21 atoms, 441 k-points, spin-polarised): from 81 s (bands at 135 k-points) to 3.3 min (bands at 212 k-points) on 16 vCPUs (Intel Xeon), summing to 46 min.", "BoltzTraP2, band interpolation and Boltzmann transport, 4 runs (21 atoms, 19 bands): from 5 s (100 irreducible k-points) to 17 s (1,909 irreducible k-points) on 4 vCPUs, summing to 36 s.", "Together these used 12 vCPU-hours."]}}